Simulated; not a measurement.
{"material": "amorphous SiO₂/largely crystalline HfO₂ with an oxide layer of 75% Lu and 25% Ga", "family": "dipole layers between amorphous silica and largely crystalline hafnia", "design": {"dopant": "Ga", "codopant": "Lu", "share": 75}, "added_cations_1e14_per_cm2": {"Ga": 1.81, "Lu": 5.44}, "method": "Learned potentials made this structure. NEP89 quenched the two films, and PET-MAD relaxed them, and then, with every mass set to 25 u, melted the middle of the stack at 5000 K, held it at 3200 K for 4.5 ps, cooled it to 1400 K in 9 ps and then to 100 K, and relaxed it. r²SCAN at 500 eV (PAW, Γ point, dipole correction) then relaxed it for up to 12 steps, towards 0.12 eV/Å. Atoms tagged 0 stayed where the potentials put them, and those tagged 2 moved as one body. The undoped stacks' and crystalline oxides' values were calculated beforehand in the DFT code, with the same PAW files. A threshold shift is the vacuum step of a blank, which is the same stack with a layer of HfO₂, less this stack's.", "check_against_measurements": "This method missed its check: for six elements, differences between mean shifts were 0.32 V off, where 0.25 was allowed and predicting no change gives 0.44. That supports a large change's direction, and not its size. The other quantities are unchecked. No measured shift was compared for Ga. No measured shift was compared for Lu.", "limits": "There is no silicon channel, gate metal or fixed charge, and the layer was put at the interface by hand. The potentials have no explicit long-range electrostatics. PET-MAD's energies favour large dipoles more than r²SCAN's do, so it probably exaggerates differences between layers. The slab's free faces can set its gap. The melt's height is fixed by an assumed volume for each oxide, which the added thickness mostly repeats.", "note": "This is one small glass. Its step scatters from glass to glass by 0.6 to 1.2 V, depending on the layer, so only the mean of many is a prediction. A state's shares are as the DFT code divides it among the atoms, and another division would give other shares.", "zero_of_the_shifts": "The blank only adds HfO₂ to HfO₂, which should shift nothing, yet its vacuum step lies 0.26 ± 0.05 V from that of the stack with no layer, for an unknown cause. So the zero of these shifts is unsure by about that much, and those from the blank were mostly more negative than the measured ones. This layer's mean shift is negative from the blank and positive from the stack with no layer, so the calculation doesn't show which way it moves a threshold.", "threshold_shift_of_all_cells_V": {"mean": -0.138, "standard_error": 0.07, "cells": 128, "mean_from_the_stack_with_no_layer": 0.127}, "r2SCAN": {"vacuum_step_hafnia_less_silica_eV": -1.921, "slab_gap_eV": 3.708, "highest_filled_state_shares": {"Si": 0.04, "O": 0.92, "Hf": 0.0, "Lu": 0.04, "Ga": 0.0}, "lowest_empty_state_shares": {"Si": 0.0, "O": 0.4, "Hf": 0.6, "Lu": 0.0, "Ga": 0.0}, "threshold_shift_V": -0.481, "largest_force_left_eV_per_angstrom": 0.06, "dopants": {"Ga": {"effective_coordination_number": 3.81, "oxygen_bond_angstrom": 1.857, "share_of_its_oxygens_on_Si": 0.5, "share_of_its_oxygens_on_Hf": 0.38}, "Lu": {"effective_coordination_number": 5.22, "oxygen_bond_angstrom": 2.196, "share_of_its_oxygens_on_Si": 0.8, "share_of_its_oxygens_on_Hf": 0.28}}, "Si_O_Si_bridges": 37, "oxygens_on_one_Si": 22, "O_O_bonds": 0}, "structure_from_the_learned_potentials": {"cell_angstrom": [10.5, 10.5, 29.0], "elements": "Si O O O O O Si Si Si O O Si O O O O Si O Si O O Si Si O O O Si O O Si O O Si Si O Si O Si O O Si Si Si O O O O O Si O O O O O O O O O Si O O O Si O Si O Si O O O Si O Hf Hf Hf O O O O O O O O O O O O Hf Hf Hf O O Hf Hf Hf O Hf Hf O Hf Hf O O O O O Hf O O O Hf Hf O Hf O O O Hf O Hf O O O O O O O O Hf O O O O O O Hf Hf Hf O Hf O O O O O O Lu O Lu O Lu Lu O O Ga Lu O O O Ga O O Lu O", "tags": "11100010111010010101100000010100011110001100100101010010101101101001010122221122211221111112112221212121112211112111221221111222221221212221112211111111111111111111", "positions_angstrom": [[6.696, 8.148, 11.26], [8.841, 5.146, 9.868], [4.306, 9.774, 9.825], [1.648, 9.165, 5.623], [3.771, 7.743, 5.245], [7.476, 1.032, 5.886], [4.908, 2.025, 13.892], [8.667, 5.42, 8.299], [5.633, 8.085, 13.868], [7.239, 3.446, 15.349], [4.004, 2.19, 10.953], [5.131, 8.196, 6.032], [0.595, 7.117, 13.474], [7.151, 5.95, 8.179], [3.136, 3.356, 7.189], [8.555, 2.679, 17.599], [9.757, 3.975, 6.277], [7.928, 7.136, 11.507], [4.71, 3.02, 7.161], [3.969, 0.78, 13.244], [2.029, 4.477, 9.265], [0.182, 9.459, 6.239], [2.316, 7.725, 5.942], [6.136, 0.165, 7.908], [9.752, 8.157, 5.902], [8.655, 4.036, 7.466], [6.038, 0.501, 6.349], [0.735, 1.63, 13.013], [9.465, 2.635, 5.472], [2.127, 5.813, 10.249], [4.958, 1.707, 6.223], [1.26, 6.576, 5.522], [10.224, 6.617, 6.087], [10.141, 2.739, 13.436], [5.449, 5.134, 12.293], [5.402, 2.271, 10.214], [7.922, 7.386, 17.914], [5.891, 5.716, 7.191], [1.317, 1.88, 8.49], [0.708, 3.971, 6.994], [5.821, 10.124, 9.398], [4.395, 6.287, 11.975], [0.189, 0.71, 8.649], [9.818, 6.382, 7.658], [6.339, 2.067, 13.112], [0.458, 9.828, 7.815], [9.933, 0.17, 5.523], [6.676, 3.186, 10.819], [9.016, 1.282, 6.24], [3.041, 5.512, 11.583], [6.062, 6.858, 6.016], [7.841, 4.489, 12.609], [9.345, 1.273, 7.86], [4.539, 5.926, 8.082], [6.884, 8.983, 9.892], [2.402, 7.455, 7.552], [1.656, 9.47, 11.976], [9.585, 5.311, 5.349], [7.438, 2.93, 12.302], [3.091, 7.091, 9.786], [4.741, 8.423, 7.603], [9.246, 4.968, 16.356], [0.929, 8.699, 13.337], [5.104, 2.772, 8.705], [8.597, 3.45, 16.113], [5.697, 9.625, 5.526], [1.774, 3.389, 8.059], [0.688, 6.296, 10.636], [5.662, 4.224, 6.591], [2.692, 5.441, 16.354], [3.788, 7.325, 8.358], [6.226, 0.889, 10.319], [4.325, 4.527, 23.315], [7.825, 9.78, 23.333], [6.075, 1.863, 22.218], [7.825, 0.748, 21.941], [0.735, 4.68, 17.895], [7.421, 5.018, 18.611], [6.077, 8.485, 23.702], [4.326, 3.274, 21.73], [7.829, 8.529, 21.748], [6.086, 7.708, 19.924], [10.068, 0.371, 16.466], [6.073, 5.675, 23.748], [6.072, 0.429, 23.754], [7.613, 10.317, 18.528], [6.089, 2.562, 20.032], [2.54, 6.001, 18.267], [4.213, 8.624, 19.572], [5.987, 6.34, 17.824], [4.654, 5.222, 18.847], [4.325, 0.747, 21.933], [9.465, 5.893, 18.313], [0.803, 3.364, 19.519], [4.324, 9.782, 23.33], [0.825, 0.748, 21.934], [0.825, 4.529, 23.32], [7.898, 3.346, 19.588], [4.327, 8.527, 21.746], [3.009, 0.847, 18.493], [7.824, 4.527, 23.318], [5.427, 7.088, 10.844], [2.575, 0.431, 23.751], [9.61, 4.551, 19.813], [2.497, 0.365, 16.607], [5.478, 5.316, 16.275], [2.577, 7.117, 22.227], [9.572, 3.235, 23.694], [3.97, 2.587, 17.966], [2.635, 2.071, 20.142], [4.252, 3.502, 19.692], [0.814, 8.42, 19.656], [9.578, 8.488, 23.704], [7.934, 8.65, 19.489], [0.764, 7.172, 18.08], [1.854, 2.957, 15.614], [7.826, 6.003, 21.935], [9.574, 1.866, 22.222], [5.069, 9.018, 15.043], [9.576, 7.118, 22.228], [2.577, 5.676, 23.748], [2.3, 9.717, 19.466], [0.926, 1.803, 18.202], [9.478, 2.014, 20.021], [2.431, 4.567, 19.738], [2.576, 3.236, 23.686], [0.82, 3.275, 21.736], [9.576, 0.431, 23.755], [2.575, 1.864, 22.216], [7.824, 3.276, 21.733], [9.861, 9.728, 19.447], [9.575, 5.676, 23.748], [0.827, 6.0, 21.934], [8.872, 2.197, 12.488], [0.825, 8.526, 21.746], [9.339, 0.752, 18.217], [0.825, 9.782, 23.329], [6.076, 7.118, 22.226], [6.074, 3.233, 23.687], [3.57, 10.249, 15.023], [4.748, 1.477, 15.423], [9.512, 7.252, 20.063], [4.326, 6.0, 21.93], [2.575, 8.488, 23.7], [4.468, 3.568, 14.076], [9.756, 2.734, 15.102], [3.921, 3.646, 16.122], [10.496, 0.484, 10.208], [0.847, 4.81, 15.466], [4.673, 10.346, 18.815], [3.24, 0.252, 11.298], [9.843, 6.029, 12.109], [0.088, 4.296, 13.308], [9.974, 9.462, 13.139], [0.969, 1.493, 16.258], [6.911, 5.371, 10.712], [6.717, 7.04, 14.343], [4.169, 7.495, 17.924], [2.59, 7.267, 20.092], [0.08, 0.211, 11.985], [4.28, 7.333, 13.207], [1.977, 9.216, 14.474], [6.288, 5.005, 14.29], [6.199, 8.962, 12.566]]}, "structure_after_r2SCAN": {"cell_angstrom": [10.5, 10.5, 29.0], "elements": "Si O O O O O Si Si Si O O Si O O O O Si O Si O O Si Si O O O Si O O Si O O Si Si O Si O Si O O Si Si Si O O O O O Si O O O O O O O O O Si O O O Si O Si O Si O O O Si O Hf Hf Hf O O O O O O O O O O O O Hf Hf Hf O O Hf Hf Hf O Hf Hf O Hf Hf O O O O O Hf O O O Hf Hf O Hf O O O Hf O Hf O O O O O O O O Hf O O O O O O Hf Hf Hf O Hf O O O O O O Lu O Lu O Lu Lu O O Ga Lu O O O Ga O O Lu O", "tags": "11100010111010010101100000010100011110001100100101010010101101101001010122221122211221111112112221212121112211112111221221111222221221212221112211111111111111111111", "positions_angstrom": [[6.597, 8.106, 11.291], [8.797, 5.126, 9.872], [4.201, 9.827, 9.76], [1.648, 9.165, 5.623], [3.771, 7.743, 5.245], [7.476, 1.032, 5.886], [4.733, 1.95, 13.8], [8.667, 5.42, 8.299], [5.547, 7.994, 13.916], [7.021, 3.288, 15.291], [3.97, 2.204, 10.94], [5.131, 8.196, 6.032], [0.461, 7.093, 13.351], [7.151, 5.95, 8.179], [3.136, 3.356, 7.189], [8.286, 2.468, 17.57], [9.757, 3.975, 6.277], [7.832, 7.092, 11.503], [4.71, 3.02, 7.161], [3.806, 0.702, 13.153], [2.011, 4.466, 9.265], [0.182, 9.459, 6.239], [2.316, 7.725, 5.942], [6.136, 0.165, 7.908], [9.752, 8.157, 5.902], [8.655, 4.036, 7.466], [6.038, 0.501, 6.349], [0.621, 1.589, 13.039], [9.465, 2.635, 5.472], [2.066, 5.817, 10.228], [4.958, 1.707, 6.223], [1.26, 6.576, 5.522], [10.224, 6.617, 6.087], [9.999, 2.661, 13.464], [5.34, 5.028, 12.23], [5.371, 2.248, 10.206], [7.648, 7.172, 17.932], [5.891, 5.716, 7.191], [1.317, 1.88, 8.49], [0.708, 3.971, 6.994], [5.748, 10.113, 9.384], [4.304, 6.216, 11.982], [0.189, 0.71, 8.649], [9.818, 6.382, 7.658], [6.181, 2.029, 13.047], [0.458, 9.828, 7.815], [9.933, 0.17, 5.523], [6.656, 3.147, 10.788], [9.016, 1.282, 6.24], [2.924, 5.501, 11.589], [6.062, 6.858, 6.016], [7.73, 4.433, 12.633], [9.345, 1.273, 7.86], [4.539, 5.926, 8.082], [6.758, 8.944, 9.919], [2.402, 7.455, 7.552], [1.533, 9.444, 11.935], [9.585, 5.311, 5.349], [7.332, 2.884, 12.299], [3.06, 7.075, 9.774], [4.741, 8.423, 7.603], [8.966, 4.784, 16.394], [0.793, 8.662, 13.263], [5.104, 2.772, 8.705], [8.353, 3.269, 16.103], [5.697, 9.625, 5.526], [1.774, 3.389, 8.059], [0.614, 6.288, 10.579], [5.662, 4.224, 6.591], [2.466, 5.214, 16.402], [3.788, 7.325, 8.358], [6.174, 0.856, 10.323], [4.035, 4.327, 23.314], [7.535, 9.58, 23.333], [5.784, 1.663, 22.218], [7.535, 0.548, 21.94], [0.462, 4.426, 17.902], [7.135, 4.794, 18.642], [5.786, 8.286, 23.702], [4.036, 3.074, 21.73], [7.538, 8.329, 21.747], [5.806, 7.501, 19.932], [9.847, 0.167, 16.428], [5.782, 5.475, 23.747], [5.781, 0.229, 23.754], [7.341, 10.108, 18.504], [5.81, 2.344, 20.05], [2.288, 5.774, 18.297], [3.928, 8.408, 19.579], [5.722, 6.135, 17.849], [4.377, 4.997, 18.844], [4.035, 0.547, 21.932], [9.184, 5.675, 18.337], [0.528, 3.126, 19.509], [4.034, 9.582, 23.329], [0.534, 0.548, 21.933], [0.534, 4.329, 23.32], [7.619, 3.114, 19.58], [4.037, 8.327, 21.746], [2.765, 0.625, 18.486], [7.533, 4.327, 23.318], [5.33, 7.051, 10.88], [2.285, 0.232, 23.75], [9.331, 4.316, 19.815], [2.35, 0.186, 16.577], [5.272, 5.143, 16.273], [2.286, 6.917, 22.227], [9.281, 3.035, 23.693], [3.738, 2.361, 17.957], [2.362, 1.844, 20.135], [3.98, 3.276, 19.683], [0.531, 8.193, 19.651], [9.288, 8.288, 23.703], [7.658, 8.454, 19.478], [0.484, 6.919, 18.098], [1.658, 2.734, 15.64], [7.535, 5.803, 21.934], [9.284, 1.666, 22.222], [4.931, 8.94, 15.058], [9.286, 6.918, 22.228], [2.286, 5.476, 23.748], [2.014, 9.473, 19.385], [0.672, 1.566, 18.191], [9.202, 1.78, 20.0], [2.157, 4.335, 19.75], [2.286, 3.036, 23.685], [0.53, 3.075, 21.736], [9.286, 0.231, 23.754], [2.285, 1.664, 22.216], [7.534, 3.076, 21.733], [9.592, 9.499, 19.378], [9.284, 5.476, 23.748], [0.536, 5.8, 21.934], [8.75, 2.12, 12.498], [0.535, 8.326, 21.746], [9.07, 0.534, 18.162], [0.535, 9.582, 23.329], [5.785, 6.918, 22.226], [5.784, 3.034, 23.687], [3.43, 10.16, 14.955], [4.584, 1.392, 15.338], [9.228, 7.04, 20.076], [4.036, 5.8, 21.929], [2.285, 8.288, 23.7], [4.269, 3.483, 14.03], [9.564, 2.609, 15.116], [3.75, 3.454, 16.108], [10.546, 0.518, 10.218], [0.62, 4.571, 15.57], [4.42, 10.145, 18.893], [3.018, 0.318, 11.157], [9.751, 5.945, 12.053], [-0.062, 4.217, 13.368], [9.838, 9.445, 13.118], [0.78, 1.251, 16.244], [6.829, 5.339, 10.672], [6.611, 6.938, 14.418], [3.897, 7.279, 17.938], [2.305, 7.046, 20.106], [-0.034, 0.195, 11.991], [4.219, 7.195, 13.267], [1.828, 9.159, 14.419], [6.108, 4.91, 14.27], [6.116, 8.881, 12.624]]}, "run_times": ["melt and quench of 2 cells with the learned potential PET-MAD, 64 runs (164 atoms): 2,304 to 6,166 s each on 4 vCPUs (AMD EPYC, Intel Xeon).", "r²SCAN relaxation, 128 runs (164 atoms): 111 to 1,505 s each on 16 vCPUs (AMD EPYC, Intel Xeon).", "HSE06 single point, 4 runs (164 atoms): 470 to 1,416 s each on 16 vCPUs (AMD EPYC, Intel Xeon)."]}